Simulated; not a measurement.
{"formula": "YPaGe2O8", "space_group": "I-4m2", "property": "orbital make-up of the electronic states", "method": {"name": "r²SCAN, with Löwdin's projections of the states", "program": "our DFT code", "known_error": "In our tests on 61 crystals, our DFT code and VASP agreed within 0.05 eV on a centre and 1 point on a share nine times in ten, but another choice of orbitals often changes a share by 10 to 60% of itself, and typically moves a centre by 0.1 eV, or by 0.3 for an early metal's d and 0.7 for a metal's p."}, "notes": ["Our DFT code projects the states on free atoms' orbitals, made orthogonal by Löwdin's method, and our own script averages over energy, so counts and shares are approximate.", "A shell's centre is the mean energy of the middle 80% of its filled states, over all its element's atoms, and its marks are the means around their 10% and 90% points. Its count includes its share of the bonds, so a formally empty shell has one too.", "What a shell has below the lowest energy that is counted, as in the 2s bands of N, O and F, is left out, so its count can be short.", "Energies are from the valence-band top, and states are counted down to −12 eV, or −17 for Ge 4s. A shell may have gaps between its marks, so its centre is a mean and needn't be a level. Weight in a distant band can pull a mark far out, and the centre too.", "In reality the 5f states of Pa are much changed by spin–orbit coupling and by correlation, which are left out, so their figures are only a rough guide.", "The shares of the highest filled and the lowest empty state are means over any states that are degenerate with them. Those within 0.3 eV can differ, since a flatter band nearby can outweigh that state.", "The rest of the states lies in shells that aren't named, such as most elements' outer s, or in no orbital, as between the atoms. Most metals' empty p shells aren't projected on, so their neighbours' counts and shares take in part of that weight.", "The d shells of Y and Pa are wide enough to take in part of the neighbours' states, so their weight in the filled states can be too high.", "The remaining notes are on the crystal's structure and ground state.", "Few compounds of Pa have been made, so a missing competing phase is likelier than usual.", "Where empty 5f levels set the gap, that in r²SCAN can be far narrower than a hybrid functional's, and we haven't tested it against measurement.", "With spin–orbit coupling a gap in r²SCAN is usually too narrow, so it needn't be nearer the real one than the gap without."], "structure": {"cell": {"a": 7.022, "c": 6.416}, "sites": [["Y", "2a", 0, 0, 0], ["Pa", "2c", 0, 0.5, 0.25], ["Ge", "2b", 0, 0, 0.5], ["Ge", "2d", 0, 0.5, 0.75], ["O", "8i", 0.1881, 0, 0.6792], ["O", "8i", 0.3183, 0, 0.0632]], "relaxed_in": "r²SCAN", "starting_structure": "a calculated one from the Alexandria database"}, "values": {"filled_shells": {"Y 4d": {"electrons_per_atom": 1.1, "centre_eV": -2.36, "lower_mark_eV": -4.7, "upper_mark_eV": -0.8}, "Pa 6d": {"electrons_per_atom": 1.5, "centre_eV": -3.03, "lower_mark_eV": -5.2, "upper_mark_eV": -1.5}, "Pa 5f": {"electrons_per_atom": 1.4, "centre_eV": -1.76, "lower_mark_eV": -4.0, "upper_mark_eV": -0.6}, "Ge 4s": {"electrons_per_atom": 0.6, "centre_eV": -6.49, "lower_mark_eV": -11.5, "upper_mark_eV": -5.0}, "Ge 4p": {"electrons_per_atom": 0.9, "centre_eV": -3.55, "lower_mark_eV": -4.4, "upper_mark_eV": -2.0}, "O 2p": {"electrons_per_atom": 4.9, "centre_eV": -1.86, "lower_mark_eV": -4.6, "upper_mark_eV": -0.4}}, "shares_within_0.3_eV_of_the_valence_band_top_percent": {"O 2p": 95, "Pa 5f": 2, "the rest": 3}, "shares_within_0.3_eV_of_the_conduction_band_bottom_percent": {"Pa 5f": 89, "O 2p": 6, "Pa 6d": 1, "Ge 4s": 1, "Ge 4p": 1, "the rest": 2}, "shares_of_the_highest_filled_state_percent": {"O 2p": 94, "Pa 5f": 2, "the rest": 3}, "shares_of_the_lowest_empty_state_percent": {"Pa 5f": 93, "O 2p": 5, "the rest": 1}}, "ground_state": {"method": "r²SCAN", "program": "our DFT code", "energy_above_hull_meV_per_atom": 23, "magnetic_order": "none"}, "run_times": {"this_property": ["Our DFT code, r²SCAN single point with density of states (12 atoms, 6×6×6 k-mesh, 12×12×12 k-mesh for the density of states): 42 s on 16 vCPUs (Intel Xeon)."]}}